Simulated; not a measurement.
{"formula": "AgZn4", "space_group": "Immm", "property": "relaxed structure and formation energy", "method": {"name": "r²SCAN", "program": "dft", "known_error": "On alloys and other crystals with few anions or none in our tests, it missed measured formation enthalpies by 0.05 eV per atom and volumes by 1.5% on average. Its competing phases and elements may have used any of our builds. Put on one zero, their energies agreed within 0.13 meV per atom in nine of ten, but about one magnetic run in fifty ended in another state."}, "notes": ["The hull is built from a list of measured and predicted phases of these elements, in the same method. Most of those were relaxed by a learned potential and then loosely by DFT, which in a few left the potential's cell as it was.", "In our tests the cohesive energies of 22 transition metals missed by 0.4 eV per atom on average, and a compound carries its elements' errors in proportion.", "The states at the Fermi level are averaged over about 0.1 eV.", "A label such as Zn1 counts that element's sites, in the structure's order.", "The formation energy is relative to fcc Ag and hcp Zn.", "Our list of phases has no other structure of this formula, so none was compared."], "values": {"formation_energy_eV_per_atom": 0.002, "energy_above_hull_meV_per_atom": 37, "cohesive_energy_eV_per_atom": 1.75, "band_gap_eV": 0.0, "states_at_fermi_level_per_eV_per_atom": 0.24, "unenhanced_sommerfeld_coefficient_mJ_per_K2_per_mol_of_atoms": 0.56, "density_g_per_cm3": 8.29, "volume_Å3_per_atom": 14.8, "magnetic_order": "none", "dimensions_of_bonding": 3, "is_polar": false, "nearest_neighbours_Å": {"Zn–Zn": 2.66, "Ag–Zn": 2.75}, "neighbours": {"Ag": "10 Zn (8 at 2.75 and 2 at 2.76 Å) and 2 Ag at 2.95 Å [cuboctahedron]", "Zn1": "11 Zn at 2.66 to 2.95 Å and 1 Ag at 2.76 Å [cuboctahedron]", "Zn2": "8 Zn at 2.66 to 2.95 Å and 4 Ag at 2.75 Å [cuboctahedron]"}, "lowest_mixture_of_other_formulas": [{"formula": "AgZn5", "space_group": "P-62m", "share_of_atoms": 0.8, "formation_energy_eV_per_atom": -0.032, "structure_is_from": "OQMD"}, {"formula": "AgZn2", "space_group": "Fd-3m", "share_of_atoms": 0.2, "formation_energy_eV_per_atom": -0.048, "structure_is_by_analogy": true}], "energy_above_that_mixture_meV_per_atom": 37}, "structure": {"cell": {"a": 2.948, "b": 3.674, "c": 13.667}, "sites": [["Ag", "2a", 0, 0, 0], ["Zn", "4i", 0, 0, 0.2017], ["Zn", "4i", 0, 0, 0.3961]], "relaxed_in": "r²SCAN", "before_relaxation": {"source": "a calculated one from the Alexandria database", "space_group": "P-1", "cell": {"a": 2.771, "b": 4.286, "c": 6.81, "alpha": 103.66, "beta": 90.7, "gamma": 95.49}, "sites": [["Ag", "1a", 0, 0, 0], ["Zn", "2i", 0.1893, 0.7992, 0.5926], ["Zn", "2i", 0.4559, 0.5967, 0.2069]]}}, "notes_on_the_results": {"notes": ["DFT reaches this structure both by itself and after a learned potential has taken the relaxation's first steps. No distortion of lower symmetry was looked for, except any that an order of spins or orbitals brings, so the crystal may be unstable against one.", "The crystal's relaxation began in space group P-1 with 5 atoms in the primitive cell, and ended within 0.03 Å of the higher symmetry of space group Immm.", "No lower state came from starting with parallel spins."]}, "run_times": {"relaxation_and_ground_state": ["The learned potential PET-MAD, first guess at the structure, which DFT may not use (5 atoms): 12 s on 4 vCPUs (AMD EPYC).", "r²SCAN single point, 3 runs (5 atoms): from 16 s (120 k-points, spin-polarised) to 17 s (480 k-points, light settings) on 4 vCPUs (Intel Xeon), summing to 50 s.", "r²SCAN single point, 2 runs (5 atoms, 480 k-points, spin-polarised, light settings): 5 to 9 s each on 16 vCPUs (Intel Xeon).", "r²SCAN relaxation, 5 runs (5 atoms): from 10 s (224 k-points, 8 steps) to 29 s (1,188 k-points, 9 steps) on 16 vCPUs (Intel Xeon), summing to 1.7 min.", "r²SCAN single point with band energies (5 atoms, 675 k-points, bands at 777 k-points): 10 s on 16 vCPUs (Intel Xeon).", "Together these used 38 vCPU-minutes."]}}